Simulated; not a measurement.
{"formula": "HgCdS2", "space_group": "R3m", "property": "surface energy and band edges", "of": {"face": "(0 1 -1 8)", "terminations": ["CdS (out of HgCdS2), with HgCdS2 at 2.07 Å beneath it as cut", "HgS (out of HgCdS2), with HgCdS2 at 2.07 Å beneath it as cut"]}, "method": {"name": "r²SCAN+rVV10 on a slab, with HSE06 for the band edges that are marked so", "program": "dft", "known_error": "In our tests on ten faces, ionisation energies were on average 0.4 eV off in HSE06 and 0.8 in r²SCAN, and up to 1.1 and 1.7 too low (MgO), and seven faces' affinities 0.3 and 0.4 eV off on average, and up to 0.9 and 1.2; the surface energy is untested."}, "notes": ["The cut shares one plane's atoms unevenly between the two sides, and a face that ends in a whole plane can have very different values.", "The cut breaks 6.1 Hg–S (2.55 Å) and 2.0 Cd–S (2.53 Å) bonds per nm², for the two new faces together.", "The slab's two sides differ, so its energy and stress are their means, and any pair of numbers is in the order of the terminations.", "The slab is bare and stoichiometric. A learned potential (PET-OMat) chose its cut and starting positions, from which r²SCAN+rVV10 relaxed it, with its middle held. A reconstruction may have been missed.", "The values leave out spin–orbit coupling."], "caution": "Some of these results are doubtful; see the notes after them.", "structure": {"cell": {"a": 4.156, "c": 20.303}, "sites": [["Hg", "3a", 0, 0, 0], ["Cd", "3a", 0, 0, 0.4991], ["S", "3a", 0, 0, 0.1258], ["S", "3a", 0, 0, 0.624]], "relaxed_in": "r²SCAN+rVV10", "starting_structure": "a calculated one from the Alexandria database", "slab": {"atoms": 40, "thickness_A": 20.7, "surface_cell": {"a": 4.16, "b": 11.74, "gamma": 90.0}}}, "values": {"mean_surface_energy_J_per_m2": 0.52, "ionisation_energy_eV": [6.19, 6.09], "electron_affinity_eV": [5.69, 5.6], "ionisation_energy_hse06_eV": [6.56, 6.47], "electron_affinity_hse06_eV": [5.45, 5.35], "mean_tensile_surface_stress_averaged_over_directions_N_per_m": 0.2, "outer_atoms_move_out_from_slab_middle_A": [{"Cd": -0.55, "S": 0.13}, {"S": 0.17, "Hg": -0.5}]}, "ground_state": {"method": "r²SCAN+rVV10", "program": "dft", "energy_above_hull_meV_per_atom": 25, "magnetic_order": "none"}, "notes_on_the_results": {"notes": ["The surface stress isn't converged with thickness: a thinner slab gives -0.3 N/m.", "Another cut of this face gives 0.47 J/m², as the mean of its two sides.", "The remaining notes are on the crystal's structure and ground state.", "In r²SCAN+rVV10, a gap as narrow as this crystal's is often half the real one, or less."]}, "run_times": {"this_property": ["The learned potential PET-OMat, first guess at the structure, which DFT may not use (4 atoms): 10 s on 4 vCPUs (AMD EPYC).", "The learned potential PET-OMat, screening and relaxations of candidate slabs, 3 runs (at most 128 atoms): from 28 s (1 face) to 4.4 min (12 faces) on 16 vCPUs, summing to 6.1 min.", "r²SCAN+rVV10 relaxation in a fixed cell, 8 runs (cell with vacuum): from 23 s (28 atoms, 16 k-points, 5 steps) to 57 s (40 atoms, 9 k-points, 5 steps) on 16 vCPUs, summing to 5.8 min.", "r²SCAN+rVV10 single point, 14 runs (cell with vacuum): from 9 s (28 atoms, 8 k-points) to 95 s (56 atoms, 16 k-points) on 16 vCPUs, summing to 7.6 min.", "r²SCAN+rVV10 single point, 4 runs: from 17 s (4 atoms, 272 k-points) to 79 s (28 atoms, 8 k-points, cell with vacuum) on 4 vCPUs (Intel Xeon), summing to 2.5 min.", "r²SCAN+rVV10 single point with band energies, 4 runs (cell with vacuum): from 46 s (40 atoms, 21 k-points, bands at 21 k-points) to 2.0 min (56 atoms, 16 k-points, bands at 20 k-points) on 16 vCPUs (AMD EPYC), summing to 5.0 min.", "r²SCAN+rVV10 single point with band energies (4 atoms, 196 k-points, bands at 1 k-point): 7 s on 4 vCPUs (Intel Xeon).", "HSE06 single point with band energies (4 atoms, 196 k-points, bands at 1 k-point): 23 s on 16 vCPUs (AMD EPYC).", "HSE06 single point, 4 runs (cell with vacuum): from 70 s (40 atoms, 4 k-points) to 2.6 min (28 atoms, 8 k-points) on 16 vCPUs, summing to 6.8 min.", "Together these used 8.6 vCPU-hours.", "These runs were for 4 cuts of its faces together."]}}